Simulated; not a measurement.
{"formula": "Rb4SrF6", "space_group": "R-3c", "property": "Bader charges", "method": {"name": "r²SCAN, with Bader's analysis of the density", "program": "our DFT code", "known_error": "In our tests on over 100 crystals, our DFT code's and VASP's mean charges of an element differed by 0.01 e in the median, and by about 0.3 e at most, in perchlorates, where our DFT code's match a calculation with all the electrons."}, "notes": ["A Bader charge is not an oxidation state: in a salt it's usually smaller, and in an alloy it also counts how the atoms share the space.", "Our own script averages the atoms' charges, and gives any maximum of the density on a bond between two like atoms of a non-metal or metalloid to those atoms.", "The remaining notes are on the crystal's structure and ground state.", "The gap of a halide in r²SCAN is typically 25 to 35% too narrow, by our tests."], "structure": {"cell": {"a": 10.934, "c": 13.614}, "sites": [["Rb", "6a", 0, 0, 0.25], ["Rb", "18e", 0.3579, 0, 0.25], ["Sr", "6b", 0, 0, 0], ["F", "36f", 0.0266, 0.1881, 0.3966]], "relaxed_in": "r²SCAN", "starting_structure": "a calculated one from the Alexandria database"}, "values": {"mean_charges_e": {"Rb": 0.89, "Sr": 1.66, "F": -0.87}, "mean_basin_volumes_Å3": {"Rb": 26.4, "Sr": 15.8, "F": 18.1}}, "ground_state": {"method": "r²SCAN", "program": "our DFT code", "energy_above_hull_meV_per_atom": 49, "magnetic_order": "none"}, "notes_on_the_results": {"notes": ["The basins leave out 2% of the cell, where the density is under 0.001 electrons per bohr³."]}, "run_times": {"this_property": ["Our DFT code, r²SCAN single point with Bader charges (22 atoms, 108 k-points): 11 s on 4 vCPUs (AMD EPYC)."]}}